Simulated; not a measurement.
{"formula": "Ti11Ni4Ga9", "space_group": "Cmmm", "property": "plasma frequency and Fermi velocity", "method": {"name": "r²SCAN", "program": "The DFT code and BoltzTraP2 26.3.1", "known_error": "In our tests on 28 metals, its plasma frequencies missed the measured ones by 13% in the median and were mostly too high, most of all in the magnets Fe and FeSn, at 1.7 and 2.6 times the measured."}, "notes": ["BoltzTraP2 interpolated the bands from 717 irreducible k-points. The sums over the Fermi surface are at 300 K, without spin–orbit coupling. The plasma frequency is Drude's, unscreened. All electrons are taken to have one mean free path λ, which isn't calculated. Correlations that make electrons heavier are left out.", "These are the figures of the magnetic order that is given, and can change much with that order.", "The remaining notes are on the crystal's structure and ground state.", "r²SCAN can give a metal moments that are too large, or that the real one lacks, and can choose the wrong order."], "caution": "The crystal's structure or ground state is in some doubt; see the notes after the results.", "values": {"plasma_frequency_eV": 2.09, "rms_fermi_velocity_1e5_m_per_s": 2.32, "resistivity_times_mean_free_path_1e-16_ohm_m2": 29.2, "lowest_plasma_frequency_eV": 1.29, "highest_plasma_frequency_eV": 3.04, "resistivity_times_mean_free_path_along_best_axis_1e-16_ohm_m2": 15.3, "resistivity_times_mean_free_path_along_worst_axis_1e-16_ohm_m2": 63.8, "spin_polarisation_of_current_percent": 7}, "structure": {"cell": {"a": 12.546, "b": 18.951, "c": 2.99}, "sites": [["Ti", "2a", 0, 0, 0], ["Ti", "4g", 0.3112, 0, 0], ["Ti", "4i", 0, 0.1573, 0], ["Ti", "4i", 0, 0.3763, 0], ["Ti", "8p", 0.2311, 0.1787, 0], ["Ni", "8q", 0.1542, 0.3991, 0.5], ["Ga", "2c", 0.5, 0, 0.5], ["Ga", "8q", 0.103, 0.2672, 0.5], ["Ga", "8q", 0.1467, 0.0719, 0.5]], "relaxed_in": "r²SCAN", "starting_structure": "a calculated one from the Alexandria database"}, "ground_state": {"method": "r²SCAN", "program": "dft", "energy_above_hull_meV_per_atom": 32, "magnetic_order": "ferromagnetic", "kind_of_order_is_decided_in_this_method": false}, "notes_on_the_results": {"notes": ["The plasma frequency is 3.04 eV along c, 1.49 along b and 1.29 along a, with a root mean square of 2.09.", "The resistivity times λ is 15.3 × 10⁻¹⁶ Ω m² along c, 46.3 along b and 63.8 along a, with a harmonic mean of 29.2.", "The mean plasma frequency is 1.53 eV for the majority spin and 1.43 eV for the minority spin, which add in squares. In these sums the two spins have 0.28 and 0.18 states per eV and atom, with root-mean-square velocities of 2.16 and 2.56 × 10⁵ m/s. With one relaxation time, the current's spin polarisation is 7%, in favour of the majority spin.", "The remaining notes are on the crystal's structure and ground state.", "The magnetic order is undecided, since the lowest states are too close to rank with confidence."]}, "run_times": {"this_property": ["r²SCAN single point with band energies, 8 runs (24 atoms, 240 k-points, spin-polarised): from 55 s (bands at 45 k-points) to 4.7 min (bands at 273 k-points) on 16 vCPUs, summing to 21 min.", "BoltzTraP2, band interpolation and Boltzmann transport, 4 runs (24 atoms, 25 bands): from 4 s (45 irreducible k-points) to 7 s (717 irreducible k-points) on 4 vCPUs (Intel Xeon), summing to 20 s.", "Together these used 5.5 vCPU-hours."]}}